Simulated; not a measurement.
{"formula": "C16H16O4S", "space_group": "P-1", "property": "band gap", "method": {"name": "HSE06, without phonons or spin–orbit coupling, but for the values that name the coupling", "program": "dft", "known_error": ""}, "notes": ["HSE06's band edges were sought on its k-mesh, at points where the ground state's bands lie at or near their edges, and where its own levels pointed to a narrower gap. So a place that symmetry doesn't fix is usually taken from those bands, and is only rough.", "Coordinates of k are in the reciprocal axes of the conventional cell."], "structure": {"cell": {"a": 6.632, "b": 9.877, "c": 10.934, "alpha": 100.08, "beta": 95.87, "gamma": 102.95}, "sites": [["C", "2i", 0.1263, 0.1454, 0.4069], ["C", "2i", 0.1625, 0.1623, 0.8955], ["C", "2i", 0.1755, 0.1812, 0.0253], ["C", "2i", 0.1792, 0.2628, 0.8204], ["C", "2i", 0.1884, 0.305, 0.4457], ["C", "2i", 0.2034, 0.3076, 0.111], ["C", "2i", 0.2203, 0.4106, 0.854], ["C", "2i", 0.2345, 0.4457, 0.092], ["C", "2i", 0.2376, 0.4771, 0.6339], ["C", "2i", 0.2491, 0.4967, 0.9811], ["C", "2i", 0.2448, 0.5058, 0.7697], ["C", "2i", 0.2907, 0.642, 0.9704], ["C", "2i", 0.2887, 0.6463, 0.841], ["C", "2i", 0.3299, 0.7673, 0.07], ["C", "2i", 0.3421, 0.799, 0.4051], ["C", "2i", 0.379, 0.8589, 0.2895], ["H", "2i", 0.0297, 0.8976, 0.5719], ["H", "2i", 0.0737, 0.3536, 0.4035], ["H", "2i", 0.1244, 0.1144, 0.3058], ["H", "2i", 0.1381, 0.0532, 0.8456], ["H", "2i", 0.1642, 0.0859, 0.0635], ["H", "2i", 0.1624, 0.2207, 0.7207], ["H", "2i", 0.1797, 0.7405, 0.3981], ["H", "2i", 0.2048, 0.2983, 0.2083], ["H", "2i", 0.2378, 0.0986, 0.4545], ["H", "2i", 0.2762, 0.927, 0.27], ["H", "2i", 0.2532, 0.5255, 0.1764], ["H", "2i", 0.3428, 0.3501, 0.4229], ["H", "2i", 0.3773, 0.884, 0.4886], ["H", "2i", 0.3761, 0.8851, 0.8901], ["H", "2i", 0.4408, 0.7268, 0.4189], ["H", "2i", 0.4594, 0.08, 0.7051], ["O", "2i", 0.1975, 0.3381, 0.5807], ["O", "2i", 0.2656, 0.5691, 0.5717], ["O", "2i", 0.338, 0.7391, 0.186], ["O", "2i", 0.3555, 0.89, 0.055], ["S", "2i", 0.3403, 0.7955, 0.7761]], "relaxed_in": "r²SCAN+rVV10", "starting_structure": "a measured one from the Crystallography Open Database"}, "values": {"band_gap_eV": 2.85, "gap_type": "indirect", "valence_top_at": "zone-boundary point k = (0, 0.5, −0.5)", "conduction_bottom_at": "near k = (−0.3, 0.23, 0.2)", "least_direct_gap_eV": 2.91, "least_direct_gap_at": "near k = (−0.07, 0.42, 0.18)", "band_gap_with_spin_orbit_eV": 2.85}, "ground_state": {"method": "r²SCAN+rVV10", "program": "dft", "energy_above_hull_meV_per_atom": 193, "band_gap_eV": 2.27, "magnetic_order": "none"}, "notes_on_the_results": {"notes": ["Spin–orbit coupling doesn't change the gap in r²SCAN on this structure, and so is taken not to change HSE06's."]}, "run_times": {"this_property": ["HSE06 single point with band energies (74 atoms, 16 k-points, bands at 6 k-points): 59 s on 32 vCPUs (Intel Xeon).", "r²SCAN single point, 2 runs (74 atoms): 7 s (16 k-points) and 17 s (72 k-points) on 16 vCPUs (AMD EPYC).", "r²SCAN single point with band energies, 2 runs (74 atoms, 16 k-points): 13 s (bands at 37 k-points) and 39 s (bands at 89 k-points) on 16 vCPUs (AMD EPYC).", "r²SCAN+SOC single point with band energies (74 atoms, 16 k-points, with a search for the band edges over many further k-points): 22 s on 16 vCPUs (AMD EPYC).", "Together these used 58 vCPU-minutes.", "Of these, the runs added for a study of the band edges with spin–orbit coupling (methods run: r²SCAN, r²SCAN+SOC) used 26 vCPU-minutes.", "A calculation may also rest on runs that weren't added for it."]}}